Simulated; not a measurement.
{"formula": "Rh8Zn5B4", "space_group": "Cmmm", "property": "Seebeck coefficient against doping and temperature", "of": {"carriers": "electrons"}, "method": {"name": "Boltzmann equation at a constant relaxation time, on HSE06's bands with spin–orbit coupling, as our own script fitted them to its levels and r²SCAN's", "program": "The DFT code and BoltzTraP2 26.3.1", "known_error": "In our tests on five undoped semimetals at 300 K, it had the wrong sign in two, and missed the measured coefficients by 8 to 79 μV/K, while it gave another, Fe₂VAl, a false gap of about 1 eV. In later tests with the DFT code on ScAs and WSi₂, whose bands overlap by over 1 eV, it had the right signs, and missed their small coefficients by up to 7 μV/K. Our only test on a doped crystal whose bands overlap by over 0.1 eV in r²SCAN was Cu₃SbSe₄, which is really a semiconductor, and there it missed measured coefficients by up to 370 μV/K."}, "notes": ["Each mass is that of one parabolic band with as many electrons and the same conductivity or Seebeck coefficient. Those are of the electrons alone, and count the undoped crystal's own among them. The Seebeck mass is null where no such band was found.", "The values without an axis are for grains of all orientations side by side.", "While one sign of carrier conducts, the coefficient depends on how the relaxation time changes with energy, and not on its length. The second set of values has scattering in proportion to the density of states, which in doped crystals missed measurements by more, nearly always falling short, and sometimes had the wrong sign. Among undoped semimetals it had the measured sign in CoSi, NbP, NbAs, TaAs and ScAs, but on r²SCAN's bands not in Fe₂VAl.", "Doping only moves the Fermi level in the static crystal's bands, which is crude at 10²¹ per cm³. Phonon drag and polarons are left out, and whether the crystal can be so doped or so heated isn't calculated."], "caution": "Some of these results are doubtful; see the notes after them.", "values": {"seebeck_coefficient_microvolt_per_K": null}, "structure": {"cell": {"a": 8.422, "b": 16.947, "c": 2.838}, "sites": [["Rh", "4e", 0.25, 0.25, 0], ["Rh", "4i", 0, 0.1219, 0], ["Rh", "8p", 0.1736, 0.4072, 0], ["Zn", "2c", 0.5, 0, 0.5], ["Zn", "4h", 0.1466, 0, 0.5], ["Zn", "4j", 0, 0.304, 0.5], ["B", "8q", 0.1879, 0.155, 0.5]], "relaxed_in": "r²SCAN", "starting_structure": "a calculated one from the Materials Project"}, "ground_state": {"method": "r²SCAN", "program": "dft", "energy_above_hull_meV_per_atom": 5, "magnetic_order": "none"}, "notes_on_the_results": {"notes": ["The interpolation misses further points by about 12 meV, which is more than our check allows. So the figures are only a guide, and aren't counted as this crystal's values.", "The bands are r²SCAN's, corrected by a fit to HSE06's own levels at 62 k-points. Near the edges the fit misses a point that is left out of it by about 18 meV, on average.", "The bands have an overlap of 2.61 eV, against an overlap of 1.83 eV in r²SCAN with spin–orbit coupling. A narrow gap or an overlap can change much with the method, and these results with it. HSE06 was made self-consistent on a thin k-mesh, which can widen a narrow gap by about 0.05 eV.", "Within 0.3 eV of their bottom, the conduction bands have minima at a point near k = (0.04, 1, 0.02) (one valley). Here k is in the reciprocal axes of the conventional cell. Valleys with a barrier of under 15 meV between them count as one.", "BoltzTraP2 interpolated the bands from 821 k-points that symmetry leaves distinct, and misses further points in and around the overlap by about 12 meV.", "If the real crystal has a gap, even HSE06 may leave it too narrow or closed, since the structure was relaxed without one, which can move the bonds that set it.", "The undoped crystal's own electrons and holes change the coefficient by 10 μV/K or more up to 10²¹ per cm³ at 300 K, up to 10²¹ at 600 K and up to 10²¹ at 900 K, and the second set's often at heavier doping and lower temperature too. Those values, of which some even have their sign reversed, hang on the overlap, and on giving electrons and holes the same relaxation time.", "The undoped values hang on the overlap, and the coefficient above all on the assumption that electrons and holes have the same relaxation time.", "No doping that was calculated gives the coefficient the carriers' own sign, so they have no power factor."]}, "run_times": {"this_property": ["r²SCAN+SOC single point with band energies, 17 runs (17 atoms, 264 k-points): from 23 s (bands at 8 k-points) to 59 s (bands at 69 k-points) on 16 vCPUs (AMD EPYC), summing to 13 min.", "Gaussian-process model of a hybrid's correction to the bands, 5 runs: 1 to 2 s each on 4 vCPUs (Intel Xeon), summing to 7 s.", "HSE06+SOC single point with band energies, 5 runs (17 atoms, 18 k-points, light settings): from 98 s (bands at 9 k-points) to 1.9 min (bands at 12 k-points) on 16 vCPUs (AMD EPYC), summing to 8.7 min.", "BoltzTraP2, band interpolation and Boltzmann transport (17 atoms, 27 bands, 821 irreducible k-points): 33 s on 4 vCPUs (Intel Xeon).", "BoltzTraP2, band interpolation and search for valleys (17 atoms, 27 bands, 821 irreducible k-points): 19 s on 4 vCPUs (Intel Xeon).", "Together these used 5.8 vCPU-hours."]}}